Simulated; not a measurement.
{"formula": "La3PdPt2Sn3", "space_group": "P-62m", "property": "electric field gradients and quadrupole couplings", "method": {"name": "r²SCAN", "program": "our DFT code", "known_error": "These runs use's own PAW data, which differ from the ground state's."}, "notes": ["The gradients are for atoms at rest. Vzz is the tensor's principal value of largest size. A coupling is the size of eQVzz/h, for the isotope's tabulated quadrupole moment Q (Stone, IAEA, INDC(NDS)-0833, 2021).", "Spin–orbit coupling is left out, which can move the gradients at and beside Pt and Sn. In our tests it moved some heavy elements' by next to nothing, and Bi's in Bi₂Se₃ by over half.", "We haven't compared a gradient at Pt with measurement, so the known error doesn't cover it."], "caution": "Some of these results are doubtful; see the notes after them.", "structure": {"cell": {"a": 7.698, "c": 4.204}, "sites": [["La", "3f", 0.4162, 0, 0], ["Pd", "1a", 0, 0, 0], ["Pt", "2d", "1/3", "2/3", 0.5], ["Sn", "3g", 0.7534, 0, 0.5]], "relaxed_in": "r²SCAN", "starting_structure": "a calculated one from the Open Quantum Materials Database"}, "values": {"sites": {"La": {"Vzz_1e21_V_per_m2": -5.09, "asymmetry": 0.29, "isotope": "139La", "quadrupole_coupling_size_MHz": 25.4, "highest_NQR_line_MHz": 5.39}, "Pd": {"Vzz_1e21_V_per_m2": 1.17, "asymmetry": 0.0, "isotope": "105Pd", "quadrupole_coupling_size_MHz": 18.7, "highest_NQR_line_MHz": 5.61}, "Pt": {"Vzz_1e21_V_per_m2": 37.7, "asymmetry": 0.0, "Vzz_axis": "along c"}, "Sn": {"Vzz_1e21_V_per_m2": 9.98, "asymmetry": 0.45}}}, "ground_state": {"method": "r²SCAN", "program": "our DFT code", "energy_above_hull_meV_per_atom": 0, "magnetic_order": "none"}, "notes_on_the_results": {"notes": ["By Löwdin's projections in our DFT code, Pt's d orbitals hold 9.02 electrons, and dxy + dx²−y² − (dxz + dyz)/2 − dz² is +0.03, with z along the axis of Vzz. These counts move charge from anions to cations, so they compare only between sites with like neighbours, and to about 0.03 electron. A positive imbalance makes Vzz more positive, but uneven p orbitals, which aren't counted, often outweigh it.", "The gradient at Pd and Pt is what is left of large parts that cancel. In our repeats of gradients over 0.3 × 10²¹ V/m² that passed our other checks, our DFT code's and VASP's sizes differed by over a quarter at 3 of 36 sites of Pd.", "At La, Pd and Sn, a coarser mesh of k-points may change the gradient by up to a quarter, or by 0.04 × 10²¹ V/m² where it is small."]}, "run_times": {"this_property": ["Our DFT code, r²SCAN single point with electric field gradients (9 atoms, 2,420 k-points): 2.5 min on 4 vCPUs (Intel Xeon).", "Our DFT code, r²SCAN single point with electric field gradients on a coarser k-mesh as a check (9 atoms, 1,215 k-points): 87 s on 4 vCPUs (Intel Xeon).", "Our DFT code, r²SCAN single point (9 atoms, 588 k-points): 48 s on 4 vCPUs (AMD EPYC).", "Together these used 19 vCPU-minutes."]}}